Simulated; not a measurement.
{"formula": "CrSe2", "space_group": "P6_3/mmc", "property": "effective masses", "method": {"name": "r²SCAN+rVV10 without spin–orbit coupling or phonons, as the bare bands' conductivity masses, averaged over each edge's carriers at 300 K", "program": "The DFT code and BoltzTraP2 26.3.1", "known_error": "We have no test on magnets, whose masses depend strongly on the functional."}, "notes": ["A carrier's mass is the harmonic mean over directions.", "The distance to the next band is the least at one k-point, among the states within 0.1 eV of the edge.", "The masses are averaged over magnetic domains.", "The moments are held in their order, which a real crystal may have lost at 300 K. Another order, even of nearly the same energy, can halve or double a heavy mass.", "The magnetic cell is 4 times as large as the crystal's primitive cell. That folds the bands, so the next band can be the same one, brought from another wavevector.", "The remaining notes are on the crystal's structure and ground state.", "Without a U, the gap in r²SCAN+rVV10 of a compound with moments on an open d shell can be several times too narrow.", "r²SCAN+rVV10 can choose the wrong magnetic order, or give one to a crystal that really has none."], "caution": "Some of these results are doubtful; see the notes after them.", "values": {"electron_mass_mₑ": 1.3, "electron_masses_by_direction_mₑ": {"in the ab plane": 0.99, "along c": 3.4}, "electron_density_of_states_mass_mₑ": 3.0, "effective_density_of_conduction_states_at_300_K_per_cm3": 1.3e+20, "distance_to_the_next_conduction_band_of_its_spin_eV": 0.0, "hole_mass_mₑ": 1.1, "hole_masses_by_direction_mₑ": {"in the ab plane": 1.7, "along c": 0.63}, "hole_density_of_states_mass_mₑ": 2.8, "effective_density_of_valence_states_at_300_K_per_cm3": 1.2e+20, "distance_to_the_next_valence_band_of_its_spin_eV": 0.0}, "structure": {"cell": {"a": 3.3, "c": 12.868}, "sites": [["Cr", "2c", "1/3", "2/3", 0.25], ["Se", "4f", "1/3", "2/3", 0.628]], "relaxed_in": "r²SCAN+rVV10", "starting_structure": "a guess, made by putting other elements into another crystal's structure, and relaxing or resizing it with learned potentials"}, "ground_state": {"method": "r²SCAN+rVV10", "program": "dft", "energy_above_hull_meV_per_atom": 150, "magnetic_order": "antiferromagnetic", "kind_of_order_is_decided_in_this_method": false}, "notes_on_the_results": {"notes": ["The real crystal may be a metal, without these band edges.", "A check of the slopes at some points suggests that the interpolation makes the electrons about 9% too light.", "The remaining notes are on the crystal's structure and ground state.", "Another structure of this formula, one from the Materials Project in space group P-3m1, lies 107 meV per atom below the crystal.", "The magnetic order is undecided, since the states that were compared may fill their orbitals differently.", "In its magnetic order, a distortion strains the crystal by up to 0.8% and shifts atoms by up to 0.05 Å, which is averaged out in the structure that is given."]}, "run_times": {"this_property": ["r²SCAN+rVV10 single point with band energies, 7 runs (24 atoms, 144 k-points, spin-polarised): from 30 s (bands at 2 k-points) to 2.8 min (bands at 231 k-points) on 16 vCPUs (AMD EPYC), summing to 13 min.", "BoltzTraP2, band interpolation and Boltzmann transport (24 atoms, 20 bands, 657 irreducible k-points): 22 s on 4 vCPUs (Intel Xeon).", "Together these used 3.4 vCPU-hours."]}}